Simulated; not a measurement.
{"subject": "Segregation of Mg in place of Al to the Σ5 (210)[001] symmetric tilt boundary of Al3Sc (L12)", "series": ["Guests in place of Al at the Σ5 (210)[001] symmetric tilt boundary of Al3Sc (L12), in which the guest changes", "Mg in place of Al at the grain boundaries of Al3Sc (L12), in which the boundary changes"], "method": "Plane-wave PAW r²SCAN, at a cutoff of 330 eV, with no spin–orbit coupling, zero-point energy or entropy. The periodic cell has 168 sites and one guest for every 1.12 nm² of the boundary, 9.1 Å from its images. Its size is fixed, and its second boundary, whose atoms are held, is 13.2 Å away. The learned potential PET-MAD proposed forms at the boundary from 52 starts. r²SCAN relaxed 6 of those forms, mostly the likeliest to be lowest. The perfect crystal, in a cell of 108 sites, was searched likewise. Throughout, the perfect crystal included, the guest replaces one Al atom. It may prefer another sort of site, which isn't compared here. A guest beside a vacancy wasn't tried, and a large one may lie lower there. Relaxations ran to 0.015 eV/Å, looser than the program's default, on 3 k-points with a Gaussian smearing of 0.25 eV. Each energy is a single point on 18 k-points, at a smearing of 0.15 eV, with a search for lower electronic states, extrapolated to no smearing. In those the program solves a few k-points and interpolates to the rest, which isn't its default, and the search's trials take a coarser mesh. The other cells' meshes are about as dense. The other methods are such single points on r²SCAN's lowest structures, scaled to their own volume of Al3Sc: PBEsol (300 eV, lengths × 0.9961) and RPBE (300 eV, lengths × 1.0128). Neighbours are an element's atoms up to 1.25 times as far as its nearest. A Bader charge is left out where the program warned that the basins are ill-defined. A segregation energy is a form's energy less that of the guest's lowest form in the perfect crystal, so a negative one means that the boundary binds it. Whether the guest would dissolve or precipitate isn't tested.", "known_errors": "In our tests on 6 cases in conducting compounds, twice the area moved the lowest segregation energy by 0.03 eV on average (3% of the mean size, and at most 0.05 eV), and the change in the work of separation by 0.02 eV on average (2% of the mean size, and at most 0.03 eV). Harder searches on other potentials found a form over 0.05 eV lower, in the bulk or at the boundary, in 1 of 20 random cases, and on the faces in 1 of 20. The wider cells were of NiAl, RuAl and TiN, the searches were in those, ZrN and TaN, and neither had a silicide or an antisite.", "lab_check": "Too few measurements could be compared to pass or fail our segregation energies in conducting compounds. Against the only one, a loosely measured free energy in NiAl, r²SCAN bound the guest too strongly, by 438% of the measured size.", "clean_boundary": {"method": "r²SCAN", "crystal": "L12", "sigma": 5, "disorientation_deg": 36.87, "energy_J_m2": 0.9, "excess_volume_A": 0.41, "work_of_separation_J_m2": 2.28, "roomiest_hole_radius_A": 2.34, "roomiest_hole_radius_in_the_bulk_A": 2.04, "repeat_in_coincidence_cells": 1, "found_by": "A search of 1,721 trials on interatomic potentials, ranked by the learned PET-MAD, varied the grains' slide, the boundary's number of atoms and its repeat, at the crystal's composition. r²SCAN relaxed the lowest candidates, and this is the lowest of those that ended soundly, or the simplest that ties with it. Another form lies within 3% of its energy."}, "in_the_perfect_crystal": [{"form": "in place of Al", "r²SCAN": {"site_without_the_guest": {"neighbours": "4 Sc at a mean 2.89 Å and 8 Al at a mean 2.89 Å", "Voronoi_volume_A3": 17.1}, "guest_to_neighbours_A": {"Al": [2.91, 2.91, 2.91, 2.91, 2.91, 2.91, 2.91, 2.91], "Sc": [2.94, 2.94, 2.94, 2.94]}, "guest_Voronoi_volume_A3": 17.6, "largest_move_of_the_host_A": 0.05, "guest_Bader_charge_e": 1.47}}], "at_the_boundary": [{"form": "in place of Al, 2.9 Å from the plane", "such_places_per_nm2": 5.36, "r²SCAN": {"site_without_the_guest": {"neighbours": "8 Al at a mean 2.88 Å and 4 Sc at a mean 3.00 Å", "Voronoi_volume_A3": 17.5}, "guest_to_neighbours_A": {"Al": [2.8, 2.86, 2.89, 2.89, 2.93, 2.93, 2.93, 2.98], "Sc": [2.99, 2.99, 3.13, 3.13]}, "guest_Voronoi_volume_A3": 18.2, "largest_move_of_the_host_A": 0.1, "segregation_energy_eV": -0.19}}, {"form": "in place of Al, 1.9 Å from the plane", "such_places_per_nm2": 5.36, "r²SCAN": {"site_without_the_guest": {"neighbours": "8 Al at a mean 2.85 Å and 4 Sc at a mean 3.06 Å", "Voronoi_volume_A3": 17.5}, "guest_to_neighbours_A": {"Al": [2.8, 2.8, 2.82, 2.82, 2.89, 2.89, 2.99, 2.99], "Sc": [3.0, 3.01, 3.18, 3.28]}, "guest_Voronoi_volume_A3": 18.1, "largest_move_of_the_host_A": 0.11, "segregation_energy_eV": -0.14}}, {"form": "in place of Al, 0.2 Å from the plane (the roomiest site)", "such_places_per_nm2": 5.36, "r²SCAN": {"site_without_the_guest": {"neighbours": "6 Al at a mean 2.71 Å and 4 Sc at a mean 3.19 Å", "Voronoi_volume_A3": 18.8}, "guest_to_neighbours_A": {"Al": [2.6, 2.64, 2.73, 2.82, 2.83, 2.89], "Sc": [3.15, 3.15, 3.35, 3.35, 3.88, 3.88]}, "guest_Voronoi_volume_A3": 19.7, "largest_move_of_the_host_A": 0.1, "segregation_energy_eV": -0.11}}, {"form": "in place of Al, 3.9 Å from the plane", "such_places_per_nm2": 5.36, "r²SCAN": {"site_without_the_guest": {"neighbours": "8 Al at a mean 2.90 Å and 4 Sc at a mean 2.88 Å", "Voronoi_volume_A3": 17.0}, "guest_to_neighbours_A": {"Al": [2.76, 2.89, 2.9, 2.91, 2.91, 2.92, 2.98, 2.98], "Sc": [2.91, 2.91, 2.95, 2.96]}, "guest_Voronoi_volume_A3": 17.5, "largest_move_of_the_host_A": 0.07, "segregation_energy_eV": -0.02}}, {"form": "in place of Al, 3.8 Å from the plane (the tightest site)", "such_places_per_nm2": 5.36, "r²SCAN": {"site_without_the_guest": {"neighbours": "8 Al at a mean 2.86 Å and 4 Sc at a mean 2.94 Å", "Voronoi_volume_A3": 16.9}, "guest_to_neighbours_A": {"Al": [2.76, 2.76, 2.89, 2.89, 2.91, 2.91, 2.95, 2.95], "Sc": [2.92, 2.96, 2.97, 3.09]}, "guest_Voronoi_volume_A3": 17.4, "largest_move_of_the_host_A": 0.06, "segregation_energy_eV": 0.0}}, {"form": "in place of Al, 1.3 Å from the plane", "such_places_per_nm2": 5.36, "r²SCAN": {"site_without_the_guest": {"neighbours": "6 Al at a mean 2.77 Å and 4 Sc at a mean 2.91 Å", "Voronoi_volume_A3": 17.1}, "guest_to_neighbours_A": {"Al": [2.61, 2.72, 2.79, 2.8, 2.8, 3.06], "Sc": [2.91, 2.91, 3.02, 3.02]}, "guest_Voronoi_volume_A3": 18.0, "largest_move_of_the_host_A": 0.07, "guest_Bader_charge_e": 1.35, "segregation_energy_eV": 0.14}}], "lowest_form": {"segregation_energy_eV": {"r²SCAN": -0.19, "PBEsol": -0.18, "RPBE": -0.16}, "agreement": "The methods agree on the sign. In r²SCAN, PBEsol and RPBE the boundary binds the guest. They span 0.03 eV, or 16% of the largest."}, "cohesion": {"method": "The cell is parted at the weakest cut that was found for the clean boundary (others may be as weak) by 13 Å of vacuum, with a dipole correction, and relaxed. The change in the work of separation is the guest's energy on the faces less that in its lowest form at the boundary (Rice and Wang's measure), so a positive one strengthens it and a negative one embrittles it. This is ideal brittle parting, with no plasticity, and it matters only as far as the guest gathers there. r²SCAN relaxed 4 of the potential's forms on the faces.", "lab_check": "Too few measurements could be compared to pass or fail our changes to cohesion in conducting compounds. r²SCAN had the right sign for 0 of 2 guests that mechanical tests find to strengthen NiAl's boundaries, or for 2 of 2 with the guest left where the cut finds it. No other compound was checked.", "with_the_guest_in_its_lowest_form_on_or_just_under_either_face": {"form": "in place of Al, 0.6 Å beneath the outermost plane of a face that ends in Al, though open to the vacuum", "r²SCAN": {"site_without_the_guest": {"neighbours": "5 Al at a mean 2.78 Å and 2 Sc at a mean 2.88 Å"}, "guest_off_that_site_A": 0.37, "guest_to_neighbours_A": {"Al": [2.91, 2.91, 2.93, 2.97, 3.09], "Sc": [3.06, 3.06]}, "largest_move_of_the_host_A": 0.14, "guest_Bader_charge_e": 1.3, "change_in_work_function_eV": -0.11, "segregation_energy_eV": -0.58}, "change_in_work_of_separation_eV_per_guest": {"r²SCAN": -0.39, "PBEsol": -0.43, "RPBE": -0.34}, "at_this_coverage": {"r²SCAN": {"J_m2": -0.06, "percent_of_the_clean_work": -2.4}}, "agreement": "The methods agree on the sign. In r²SCAN, PBEsol and RPBE it lowers the work of separation of the boundary. They span 0.09 eV, or 21% of the largest."}, "with_the_guest_left_where_that_cut_finds_it": "That cut misses the guest, which stays 2.6 Å under a face."}, "structure": {"about": "The lowest form at the boundary, relaxed in r²SCAN, in Å, from the guest outwards. The boundary is normal to z.", "cell": [[12.26, 0.0, 0.0], [0.0, 9.138, 0.0], [0.0, 0.0, 26.415]], "atoms": "Mg 0.00 0.00 0.00; Al 0.00 2.74 0.59; Al 0.00 -1.08 2.65; Al 2.07 -1.81 0.92; Al -2.07 -1.81 0.91; Al -2.05 1.83 -1.00; Al 2.05 1.83 -1.00; Al 0.00 -2.72 -1.08; Al 0.00 0.92 -2.84; Sc -2.07 -0.92 -1.95; Sc 2.08 -0.92 -1.95; Sc -2.08 1.20 2.01; Sc 2.09 1.20 2.01; Al 0.00 -3.55 1.55; Al 4.07 0.03 -0.03; Al -4.07 0.03 -0.03; Al 0.00 -1.80 -3.78; Al 0.00 3.70 -1.99; Al 0.00 1.04 4.09; Al 0.00 3.52 3.07; Al 4.09 2.71 0.57; Al -4.10 2.71 0.57; Al 4.10 -1.06 2.62; Al -4.10 -1.06 2.62; Sc -2.05 -4.54 -0.16; Sc 2.05 -4.54 -0.16; Al -4.09 -2.72 -1.07; Al 4.09 -2.72 -1.06; Al -4.09 0.93 -2.83; Al 4.09 0.93 -2.83; Al -2.04 -3.63 -2.89; Al 2.05 -3.63 -2.89; Al 2.05 0.02 -4.69; Al -2.04 0.02 -4.69; Sc -2.04 2.76 -3.78; Sc 2.05 2.76 -3.78; Al 0.00 -1.89 5.10; Sc -2.04 -3.44 3.70; Sc 2.05 -3.44 3.70; Al -4.09 -3.53 1.56; Al 4.10 -3.53 1.56; Al -4.09 3.69 -2.00; Al 4.09 3.69 -2.00; Al -4.09 -1.81 -3.79; Al 4.10 -1.81 -3.79; Al 0.00 1.83 -5.57; Al -2.05 2.77 4.76; Al 2.05 2.77 4.76; Al -4.10 1.03 4.11; Al 4.10 1.03 4.11; Sc -2.04 0.02 5.80; Sc 2.04 0.02 5.80; Al -4.09 3.51 3.04; Al 4.09 3.51 3.04; Al 6.13 -1.79 0.90; Al -6.13 1.83 -1.01; Sc -6.13 -0.90 -1.92; Sc -6.13 1.14 1.95; Al 0.00 -4.54 -4.74; Al 0.00 -0.89 -6.51; Sc -2.04 -2.71 -5.64; Sc 2.04 -2.71 -5.64; Al -4.09 -1.88 5.08; Al 4.09 -1.88 5.09; Al 0.00 1.84 6.72; Al -4.09 1.83 -5.58; Al 4.09 1.83 -5.58; Al 0.00 -4.56 5.70; Al -2.05 -2.75 6.66; Al 2.05 -2.75 6.66; Sc -6.13 -4.54 -0.16; Al -6.13 -3.63 -2.89; Al 0.00 -0.88 7.64; Al -6.13 0.02 -4.68; Sc -6.13 2.76 -3.79; Al -4.09 -4.54 -4.74; Al -4.09 -0.89 -6.51; Al 4.09 -4.54 -4.74; Al 4.09 -0.89 -6.51; Sc -2.04 0.93 -7.42; Sc 2.05 0.93 -7.42; Al -2.04 3.70 -6.56; Al 2.04 3.70 -6.56; Sc -6.13 -3.43 3.70; Al -4.08 1.84 6.72; Al 4.09 1.84 6.72; Al -6.13 2.78 4.76; Al -4.09 -4.55 5.69; Al 0.00 -3.64 -7.53; Al 4.09 -4.55 5.69; Sc -6.13 0.02 5.82; Al 0.00 2.83 -8.13; Sc -2.04 3.66 7.58; Sc 2.05 3.66 7.58; Al -4.08 -0.88 7.64; Al 4.09 -0.88 7.64; Sc -6.13 -2.71 -5.65; Al -2.04 0.93 8.54; Al 2.04 0.93 8.54; Al -2.04 -1.83 -8.46; Al 2.05 -1.83 -8.46; Al 0.00 -0.08 -9.12; Al 0.00 -3.64 8.48; Al -4.08 -3.64 -7.53; Al 4.09 -3.64 -7.53; Al -6.13 -2.75 6.66; Al -4.08 2.83 -8.13; Al 4.09 2.83 -8.13; Sc -6.13 0.93 -7.42; Al -6.13 3.70 -6.56; Sc -2.04 -1.81 9.43; Sc 2.04 -1.81 9.43; Al 0.00 2.76 9.43; Al -4.08 -0.08 -9.12; Al 4.09 -0.08 -9.12; Al -4.09 -3.64 8.48; Al 4.09 -3.64 8.48; Al 0.00 0.02 10.39; Sc -6.13 3.66 7.58; Al 0.00 -2.56 -10.17; Al -6.13 0.93 8.54; Al -6.13 -1.83 -8.46; Al -4.08 2.76 9.43; Al 4.09 2.76 9.44; Sc -2.04 4.38 -9.51; Sc 2.05 4.38 -9.51; Al 0.00 2.01 -10.60; Al -4.09 0.02 10.39; Al 4.09 0.02 10.39; Al -4.08 -2.56 -10.17; Al 4.09 -2.56 -10.17; Sc -6.13 -1.81 9.43; Sc -2.04 -0.19 -11.26; Sc 2.05 -0.19 -11.26; Al -2.04 -4.56 10.33; Al 2.05 -4.56 10.33; Al -4.08 2.01 -10.60; Al 4.09 2.01 -10.60; Al 0.00 -2.74 11.22; Sc -2.04 1.86 11.29; Sc 2.04 1.86 11.29; Sc -6.13 4.38 -9.51; Al -4.09 -2.74 11.22; Al 4.09 -2.74 11.22; Al -2.04 -0.88 12.21; Al 2.04 -0.88 12.21; Al 0.00 4.49 -11.65; Al 0.00 3.67 12.15; Al 0.00 -1.74 -12.64; Al -2.04 2.74 -12.31; Al 2.05 2.74 -12.31; Sc -6.13 -0.19 -11.26; Al -6.13 -4.55 10.33; Sc -6.13 1.86 11.29; Al -4.08 4.49 -11.65; Al 4.09 4.49 -11.65; Al 0.00 0.93 13.17; Al 4.09 3.67 12.15; Al -4.09 3.67 12.15; Al -4.09 -1.74 -12.64; Al 4.09 -1.74 -12.64; Al -6.13 -0.88 12.21; Sc -2.04 -3.64 13.06; Sc 2.04 -3.64 13.06; Al 4.09 0.93 13.17; Al -4.09 0.93 13.17; Al -6.13 2.74 -12.31; Sc -6.13 -3.64 13.06"}, "run_times": ["relaxations with the learned potential PET-MAD, which propose the guest's sites, 3 runs (108 to 168 atoms): 50 to 385 s each on 16 vCPUs (AMD EPYC, Intel Xeon).", "r²SCAN relaxation, 16 runs (108 to 168 atoms): 29 to 197 s each on 8 vCPUs (AMD EPYC, Intel Xeon).", "r²SCAN single point, with a search for lower electronic states, in the DFT code, 2 runs (108 atoms): 216 to 244 s each on 8 vCPUs (AMD EPYC).", "PBEsol stresses of the perfect crystal, for its lattice, in the DFT code (4 atoms): 5 s on 16 vCPUs (AMD EPYC).", "PBEsol single point, with a search for lower electronic states, in the DFT code, 2 runs (108 atoms): 84 to 99 s each on 8 vCPUs (AMD EPYC).", "RPBE stresses of the perfect crystal, for its lattice, in the DFT code (4 atoms): 5 s on 16 vCPUs (AMD EPYC).", "RPBE single point, with a search for lower electronic states, in the DFT code, 2 runs (108 atoms): 97 to 107 s each on 8 vCPUs (AMD EPYC).", "r²SCAN single point, with a search for lower electronic states, in the DFT code, 9 runs (168 atoms): 22 to 33 s each on one H200.", "PBEsol single point, with a search for lower electronic states, in the DFT code (168 atoms): 19 s on one H100.", "PBEsol single point, with a search for lower electronic states, in the DFT code, 4 runs (168 atoms): 18 to 27 s each on one H200.", "RPBE single point, with a search for lower electronic states, in the DFT code, 3 runs (168 atoms): 18 to 22 s each on one H100.", "r²SCAN single point, with a search for lower electronic states, in the DFT code (168 atoms): 36 s on one H100.", "RPBE single point, with a search for lower electronic states, in the DFT code, 2 runs (168 atoms): 21 to 31 s each on one H200."]}